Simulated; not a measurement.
{"formula": "Ac4NiAl3O12", "space_group": "I4/mmm", "property": "magnetic ground state among collinear orders", "method": {"name": "r²SCAN+U (U = 2.4 eV on Ni)", "program": "dft", "known_error": "On oxides and halides with a U in our tests, it told rightly whether a magnet has a net moment or is an antiferromagnet in 158 of 184, missed measured ordered moments by 0.3 μB on average, and gave an order to 10 of 11 that really have none."}, "notes": ["The moments are spins alone, and a site's is that within a sphere whose radius is about 0.4 of its atom's shortest bond.", "A label such as O2 counts that element's sites, in the structure's order.", "The values with spin–orbit coupling rest on a further run, with no atom moved and the spins started along c. All the others leave it out.", "In our tests on oxides, the gap in r²SCAN with a U missed measured ones by 0.5 eV on average, and was about as often too wide as too narrow.", "With a U, an order of the d orbitals can distort a crystal far more than it really does."], "caution": "Some of these results are doubtful; see the notes after them.", "values": {"magnetic_order": "antiferromagnetic", "kind_of_order_is_decided_in_this_method": false, "net_moment_μB_per_formula_unit": 0.0, "site_moments_μB": {"Ni": [1.06, -1.06], "O2": [0.07, -0.07], "O3": [0.04, -0.04]}, "with_spin_orbit": {"sizes_of_spin_moments_μB": {"Ni": 1.06}}, "without_it_on_the_same_k_points": {"sizes_of_spin_moments_μB": {"Ni": 1.06}}, "list_of_orders_from_another_structure_or_filling": [{"order": "the ground state's order (spins opposed in all of the Ni–Ni pairs at 6.71 Å)", "energy_meV_per_magnetic_atom": -1.1}, {"order": "parallel spins", "energy_meV_per_magnetic_atom": 0}, {"order": "spins opposed in half of the Ni–Ni pairs at 6.71 Å", "energy_meV_per_magnetic_atom": 0.1}]}, "structure": {"cell": {"a": 7.701, "c": 7.851}, "sites": [["Ni", "2a", 0, 0, 0], ["Al", "2b", 0, 0, 0.5], ["Al", "4c", 0, 0.5, 0], ["Ac", "8f", 0.25, 0.25, 0.25], ["O", "4d", 0, 0.5, 0.25], ["O", "4e", 0, 0, 0.2638], ["O", "8i", 0.2498, 0, 0], ["O", "8j", 0.2457, 0.5, 0]], "relaxed_in": "r²SCAN+U (U = 2.4 eV on Ni)", "starting_structure": "a calculated one from the Alexandria database"}, "ground_state": {"method": "r²SCAN+U", "program": "dft", "energy_above_hull_meV_per_atom": 24}, "notes_on_the_results": {"notes": ["By their coarse meshes of k-points, the list's energies can be several meV off.", "The runs in the list of orders had another structure, spin state or filling of the orbitals than the ground state, so their energies don't measure the coupling of its spins.", "The crystal's relaxation began in space group Im-3m with 20 atoms in the primitive cell, and didn't keep that symmetry.", "The magnetic order is undecided, since the lowest states are too close to rank with confidence. One of them has a net moment of 1.0 μB per formula unit, and the values are for another. Spins are opposed in all of the Ni–Ni pairs at 6.71 Å and in none at 7.70 Å. The spins form alternating (001) layers, 3.9 Å apart. In the usual cubic axes of the undistorted crystal, they are (100) layers. With its spins parallel, the net moment is 1.00 μB per formula unit, which counts the spin outside the spheres too.", "This is the lowest state found from 12 collinear starts. The list's distances and energies, per Ni, are from rougher runs with fewer k-points, on one structure close to the final one. With the two compared states relaxed and with the full k-points, this state lies 0.5 meV per Ni below parallel spins. In the rougher runs, an opposed order at +0.1 meV per Ni has a gap in r²SCAN+U that is 0.09 eV wider than parallel spins'.", "The starting structure's symmetry leaves electrons in a partly filled degenerate level, so strains that split it were tried too, and led to this state.", "Parallel spins gain 111 meV per Ni on leaving the crystal's symmetry, under which the electrons share a degenerate level's orbitals equally. That comes from filling some of those orbitals rather than others, together with the distortion, and mostly from the filling if the atoms hardly move. The comparison of the orders allows for it.", "The electrons with a U may settle in several states, and this is the lowest that a search found in this cell. The orbitals with a U have less symmetry than the starting structure, and the atoms were free to follow."]}}